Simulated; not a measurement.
{"formula": "Ti2VPd8", "space_group": "C2/m", "property": "orbital make-up of the electronic states", "method": {"name": "r²SCAN, with Löwdin's projections of the states", "program": "our DFT code", "known_error": "In our tests on 61 crystals, our DFT code and VASP agreed within 0.05 eV on a centre and 1 point on a share nine times in ten, but another choice of orbitals often changes a share by 10 to 60% of itself, and typically moves a centre by 0.1 eV, or by 0.3 for an early metal's d and 0.7 for a metal's p."}, "notes": ["Our DFT code projects the states on free atoms' orbitals, made orthogonal by Löwdin's method, and our own script averages over energy, so counts and shares are approximate.", "A shell's centre is the mean energy of the middle 80% of its filled states, over all its element's atoms, and its marks are the means around their 10% and 90% points. Its count includes its share of the bonds, so a formally empty shell has one too.", "Energies are from the Fermi level, and states are counted down to −12 eV, or −17 for Ti 3d and V 3d. A shell may have gaps between its marks, so its centre is a mean and needn't be a level. Weight in a distant band can pull a mark far out, and the centre too.", "Densities of states are of both spins, and are converged to about 5%, except beside narrow peaks and in dips. Those at the Fermi level are averaged over about 0.1 eV, so beside a steep edge they take in its tail.", "The rest of the states lies in shells that aren't named, such as most elements' outer s, or in no orbital, as between the atoms. Most metals' empty p shells aren't projected on, so their neighbours' counts and shares take in part of that weight.", "The remaining notes are on the crystal's structure and ground state.", "r²SCAN can give a metal moments that are too large, or that the real one lacks, and can choose the wrong order."], "values": {"filled_shells": {"Ti 3d": {"electrons_per_atom": 2.7, "centre_eV": -2.58, "lower_mark_eV": -5.0, "upper_mark_eV": -0.3}, "V 3d": {"electrons_per_atom": 3.7, "centre_eV": -1.62, "lower_mark_eV": -4.5, "upper_mark_eV": -0.2}, "Pd 4d": {"electrons_per_atom": 9.3, "centre_eV": -3.29, "lower_mark_eV": -5.1, "upper_mark_eV": -1.4}}, "states_at_the_fermi_level_per_eV_per_atom": 0.57, "mean_states_per_eV_per_atom_in_ranges_from_the_fermi_level": {"−1.5 to 0 eV": 0.85, "−0.3 to 0 eV": 0.66, "0 to 0.3 eV": 0.66, "0 to 1.5 eV": 0.82}, "shares_at_the_fermi_level_percent": {"Pd 4d": 28, "Ti 3d": 26, "V 3d": 25, "the rest": 21}, "states_at_the_fermi_level_per_eV_per_atom_of_its_element": {"Ti 3d": 0.82, "V 3d": 1.55, "Pd 4d": 0.22}}, "structure": {"cell": {"a": 13.887, "b": 3.939, "c": 6.339, "beta": 108.66}, "sites": [["Ti", "4i", 0.2811, 0, 0.3377], ["V", "2a", 0, 0, 0], ["Pd", "4i", 0.1014, 0, 0.4523], ["Pd", "4i", 0.178, 0, 0.914], ["Pd", "4i", 0.3547, 0, 0.7998], ["Pd", "4i", 0.4584, 0, 0.2699]], "relaxed_in": "r²SCAN", "starting_structure": "a calculated one from the Alexandria database"}, "ground_state": {"method": "r²SCAN", "program": "our DFT code", "energy_above_hull_meV_per_atom": 82, "magnetic_order": "antiferromagnetic"}, "notes_on_the_results": {"notes": ["Within 1.5 eV of the Fermi level the density of states, per eV and atom and averaged over about 0.1 eV, is highest (1.39) at the lower end of that range. Within 1.5 eV of the Fermi level it is lowest (0.57) at the Fermi level."]}, "run_times": {"this_property": ["Our DFT code, r²SCAN single point with density of states (22 atoms, 180 k-points, 990-point k-mesh for the density of states, spin-polarised): 6.0 min on 16 vCPUs (Intel Xeon)."]}}